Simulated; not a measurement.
{"material": "amorphous SiO₂/largely crystalline HfO₂ with an oxide layer of 75% Ga and 25% Ti", "family": "dipole layers between amorphous silica and largely crystalline hafnia", "design": {"dopant": "Ga", "codopant": "Ti", "share": 25}, "added_cations_1e14_per_cm2": {"Ga": 5.44, "Ti": 1.81}, "method": "Learned potentials made this structure. NEP89 quenched the two films, and PET-MAD relaxed them, and then, with every mass set to 25 u, melted the middle of the stack at 5000 K, held it at 3200 K for 4.5 ps, cooled it to 1400 K in 9 ps and then to 100 K, and relaxed it. r²SCAN at 500 eV (PAW, Γ point, dipole correction) then relaxed it for up to 12 steps, towards 0.12 eV/Å. Atoms tagged 0 stayed where the potentials put them, and those tagged 2 moved as one body. The undoped stacks' and crystalline oxides' values were calculated beforehand in the DFT code, with the same PAW files. A threshold shift is the vacuum step of a blank, which is the same stack with a layer of HfO₂, less this stack's.", "check_against_measurements": "This method missed its check: for six elements, differences between mean shifts were 0.32 V off, where 0.25 was allowed and predicting no change gives 0.44. That supports a large change's direction, and not its size. The other quantities are unchecked. No measured shift was compared for Ga. Measured with Ti alone, in other stacks: about +0.25 V for 1 nm of its oxide (Maeng et al., Applied Physics Letters 96, 082905, 2010).", "limits": "There is no silicon channel, gate metal or fixed charge, and the layer was put at the interface by hand. The potentials have no explicit long-range electrostatics. PET-MAD's energies favour large dipoles more than r²SCAN's do, so it probably exaggerates differences between layers. The slab's free faces can set its gap. The melt's height is fixed by an assumed volume for each oxide, which the added thickness mostly repeats.", "note": "This is one small glass. Its step scatters from glass to glass by 0.6 to 1.2 V, depending on the layer, so only the mean of many is a prediction. A state's shares are as the DFT code divides it among the atoms, and another division would give other shares.", "zero_of_the_shifts": "The blank only adds HfO₂ to HfO₂, which should shift nothing, yet its vacuum step lies 0.26 ± 0.05 V from that of the stack with no layer, for an unknown cause. So the zero of these shifts is unsure by about that much, and those from the blank were mostly more negative than the measured ones.", "threshold_shift_of_all_cells_V": {"mean": 0.077, "standard_error": 0.066, "cells": 128, "mean_from_the_stack_with_no_layer": 0.342}, "r2SCAN": {"vacuum_step_hafnia_less_silica_eV": -1.127, "slab_gap_eV": 4.017, "highest_filled_state_shares": {"Si": 0.0, "O": 0.96, "Hf": 0.04, "Ti": 0.0, "Ga": 0.0}, "lowest_empty_state_shares": {"Si": 0.02, "O": 0.21, "Hf": 0.03, "Ti": 0.74, "Ga": 0.0}, "threshold_shift_V": -0.114, "largest_force_left_eV_per_angstrom": 0.109, "dopants": {"Ga": {"effective_coordination_number": 4.27, "oxygen_bond_angstrom": 1.886, "share_of_its_oxygens_on_Si": 0.23, "share_of_its_oxygens_on_Hf": 0.82}, "Ti": {"effective_coordination_number": 3.73, "oxygen_bond_angstrom": 1.809, "share_of_its_oxygens_on_Si": 0.57, "share_of_its_oxygens_on_Hf": 0.43}}, "Si_O_Si_bridges": 40, "oxygens_on_one_Si": 17, "O_O_bonds": 0}, "structure_from_the_learned_potentials": {"cell_angstrom": [10.5, 10.5, 29.0], "elements": "Si Si O O O O Si Si O Si Si Si O O Si O O O O O Si Si Si O Si Si O O Si Si O Si O O O O O Si Si O O O O O O O O O O O Si O Si O O O Si O O O Si O O O O O O O O Si Si O O O O O Hf Hf Hf O O O Hf O O O O O Hf O Hf O Hf O O O O Hf O O Hf O Hf Hf Hf O O Hf Hf O Hf O O O O O Hf O O O O O Hf Hf Hf O Hf O Hf O O O O O O Hf O O O O O Hf O Hf O Ti O Ga Ti O O O O O O O O Ga O O O Ga Ga Ga Ga", "tags": "111011101000100000101010100111110001000011100110010010100101111001100101112111111212122221212121122212221112112222121112212121122211112222221121111111111111111111111", "positions_angstrom": [[5.584, 10.379, 16.445], [8.126, 1.118, 9.403], [1.916, 5.693, 9.725], [2.651, 1.291, 7.382], [5.111, 10.052, 12.909], [0.236, 8.984, 17.538], [1.458, 0.197, 12.548], [8.625, 1.405, 6.273], [3.774, 7.673, 13.763], [2.862, 2.906, 7.313], [1.826, 6.92, 8.666], [10.411, 3.842, 6.223], [8.139, 5.442, 11.518], [6.499, 3.457, 7.546], [7.624, 4.631, 7.59], [4.256, 3.054, 6.391], [7.015, 5.874, 6.766], [8.949, 10.359, 5.85], [6.32, 7.248, 12.383], [7.37, 8.236, 5.724], [1.188, 2.735, 12.134], [3.783, 0.12, 7.42], [2.46, 4.221, 10.079], [3.461, 9.398, 6.389], [9.288, 9.06, 13.561], [7.291, 8.768, 8.931], [8.755, 1.414, 7.916], [1.368, 7.855, 15.309], [0.934, 5.309, 13.816], [7.471, 4.243, 10.546], [0.645, 3.942, 12.999], [5.028, 7.285, 16.443], [2.096, 7.242, 5.52], [6.136, 8.044, 8.041], [7.091, 1.838, 5.787], [2.422, 1.81, 12.68], [9.135, 4.276, 7.136], [0.604, 6.722, 6.007], [6.324, 7.329, 6.577], [3.176, 3.6, 8.771], [5.938, 4.273, 11.02], [8.671, 1.117, 16.223], [7.769, 2.602, 10.214], [7.843, 4.937, 9.154], [9.776, 2.42, 5.641], [7.633, 7.9, 10.269], [1.66, 8.332, 9.436], [1.421, 3.504, 6.806], [3.222, 7.095, 7.842], [8.008, 2.466, 13.199], [3.409, 7.758, 6.364], [8.639, 8.682, 7.972], [7.761, 7.05, 11.673], [4.869, 7.239, 5.855], [4.84, 4.6, 13.543], [10.0, 7.893, 5.742], [8.78, 8.806, 6.323], [2.002, 10.29, 11.058], [7.026, 10.352, 9.179], [1.346, 6.585, 12.903], [4.832, 3.864, 12.11], [4.998, 2.297, 12.481], [1.27, 3.2, 10.588], [5.224, 0.85, 7.195], [3.758, 9.966, 8.881], [0.212, 1.39, 12.385], [3.429, 4.251, 11.371], [0.204, 5.249, 5.386], [0.657, 6.54, 7.624], [2.834, 9.285, 10.065], [5.748, 2.313, 6.674], [9.086, 0.51, 10.531], [4.183, 4.22, 17.414], [4.413, 0.598, 17.328], [7.971, 2.436, 23.608], [6.26, 5.991, 20.055], [3.969, 4.618, 15.301], [7.981, 2.422, 17.932], [4.516, 7.818, 19.642], [2.537, 10.154, 13.695], [1.672, 0.821, 18.045], [2.721, 5.94, 23.602], [7.642, 6.487, 18.699], [10.412, 2.438, 23.551], [0.847, 9.533, 19.95], [7.973, 5.934, 23.603], [2.714, 9.439, 23.606], [10.366, 7.691, 21.594], [9.117, 7.688, 23.181], [2.506, 7.761, 18.705], [6.53, 9.435, 22.081], [0.509, 6.384, 17.631], [9.118, 0.685, 23.183], [3.866, 5.768, 19.511], [7.644, 4.182, 21.792], [8.288, 6.293, 16.708], [6.112, 9.324, 19.999], [3.864, 0.687, 23.181], [5.116, 0.686, 21.596], [7.646, 0.683, 21.795], [5.259, 0.547, 19.372], [5.117, 7.685, 21.594], [3.864, 7.688, 23.178], [3.867, 4.188, 23.183], [2.97, 2.361, 17.526], [0.924, 2.536, 20.039], [4.048, 2.388, 19.257], [1.281, 5.94, 22.075], [8.945, 9.883, 17.283], [7.298, 3.185, 15.992], [6.531, 5.934, 22.08], [7.645, 7.687, 21.793], [5.116, 4.186, 21.598], [10.368, 0.687, 21.595], [5.188, 8.85, 15.943], [10.413, 5.94, 23.548], [2.442, 5.697, 18.066], [6.588, 2.284, 19.564], [10.113, 5.658, 14.678], [2.394, 7.691, 21.787], [2.396, 0.69, 21.79], [3.701, 9.726, 19.46], [6.53, 2.433, 22.081], [4.178, 1.103, 13.754], [1.278, 9.44, 22.076], [1.683, 3.845, 17.853], [10.13, 7.072, 16.016], [10.409, 9.44, 23.551], [1.281, 2.439, 22.078], [2.719, 2.439, 23.607], [9.363, 3.535, 18.46], [9.156, 0.766, 18.717], [6.824, 4.538, 18.082], [1.197, 5.775, 19.922], [5.155, 9.435, 23.549], [9.118, 4.184, 23.179], [5.161, 2.435, 23.555], [5.163, 5.939, 23.554], [7.966, 9.436, 23.614], [2.395, 4.189, 21.792], [9.227, 5.986, 19.676], [5.18, 4.195, 19.308], [10.367, 4.185, 21.593], [0.054, 7.562, 19.312], [8.389, 10.366, 13.375], [4.867, 8.344, 12.484], [2.133, 4.961, 14.855], [0.283, 0.892, 19.591], [1.999, 8.114, 13.741], [3.596, 2.535, 15.436], [8.618, 8.273, 18.608], [5.758, 6.032, 15.626], [6.766, 10.429, 17.579], [3.838, 8.393, 10.97], [5.658, 7.41, 17.955], [3.559, 6.585, 16.488], [9.182, 8.768, 15.212], [8.768, 1.215, 12.161], [0.369, 9.396, 13.051], [5.902, 0.804, 15.131], [8.856, 7.771, 12.672], [7.646, 1.71, 14.782], [7.153, 4.96, 16.215], [2.063, 9.559, 18.439], [0.066, 4.227, 19.636]]}, "structure_after_r2SCAN": {"cell_angstrom": [10.5, 10.5, 29.0], "elements": "Si Si O O O O Si Si O Si Si Si O O Si O O O O O Si Si Si O Si Si O O Si Si O Si O O O O O Si Si O O O O O O O O O O O Si O Si O O O Si O O O Si O O O O O O O O Si Si O O O O O Hf Hf Hf O O O Hf O O O O O Hf O Hf O Hf O O O O Hf O O Hf O Hf Hf Hf O O Hf Hf O Hf O O O O O Hf O O O O O Hf Hf Hf O Hf O Hf O O O O O O Hf O O O O O Hf O Hf O Ti O Ga Ti O O O O O O O O Ga O O O Ga Ga Ga Ga", "tags": "111011101000100000101010100111110001000011100110010010100101111001100101112111111212122221212121122212221112112222121112212121122211112222221121111111111111111111111", "positions_angstrom": [[5.764, 10.204, 16.261], [8.147, 1.092, 9.387], [1.923, 5.695, 9.728], [2.651, 1.291, 7.382], [5.209, 9.942, 12.798], [0.473, 8.83, 17.35], [1.508, 0.164, 12.498], [8.625, 1.405, 6.273], [3.855, 7.57, 13.672], [2.862, 2.906, 7.313], [1.826, 6.92, 8.666], [10.411, 3.842, 6.223], [8.172, 5.376, 11.505], [6.499, 3.457, 7.546], [7.624, 4.631, 7.59], [4.256, 3.054, 6.391], [7.015, 5.874, 6.766], [8.949, 10.359, 5.85], [6.36, 7.137, 12.342], [7.37, 8.236, 5.724], [1.21, 2.672, 12.072], [3.783, 0.12, 7.42], [2.456, 4.216, 10.069], [3.461, 9.398, 6.389], [9.367, 8.995, 13.479], [7.291, 8.768, 8.931], [8.755, 1.414, 7.916], [1.487, 7.727, 15.133], [1.052, 5.229, 13.696], [7.504, 4.196, 10.522], [0.638, 3.884, 12.903], [5.204, 7.116, 16.251], [2.096, 7.242, 5.52], [6.136, 8.044, 8.041], [7.091, 1.838, 5.787], [2.434, 1.768, 12.668], [9.135, 4.276, 7.136], [0.604, 6.722, 6.007], [6.324, 7.329, 6.577], [3.176, 3.6, 8.771], [5.948, 4.202, 10.897], [8.861, 0.99, 16.066], [7.832, 2.568, 10.192], [7.843, 4.937, 9.154], [9.776, 2.42, 5.641], [7.637, 7.878, 10.252], [1.632, 8.343, 9.4], [1.421, 3.504, 6.806], [3.222, 7.095, 7.842], [8.03, 2.387, 13.079], [3.409, 7.758, 6.364], [8.639, 8.682, 7.972], [7.799, 6.987, 11.63], [4.869, 7.239, 5.855], [5.015, 4.356, 13.437], [10.0, 7.893, 5.742], [8.78, 8.806, 6.323], [2.027, 10.305, 10.994], [7.026, 10.352, 9.179], [1.441, 6.487, 12.744], [4.868, 3.713, 11.973], [4.98, 2.119, 12.209], [1.29, 3.151, 10.529], [5.224, 0.85, 7.195], [3.758, 9.966, 8.881], [0.241, 1.33, 12.323], [3.442, 4.216, 11.352], [0.204, 5.249, 5.386], [0.657, 6.54, 7.624], [2.825, 9.268, 10.03], [5.748, 2.313, 6.674], [9.147, 0.441, 10.451], [4.34, 4.06, 17.251], [4.596, 0.406, 17.152], [8.244, 2.205, 23.411], [6.477, 5.789, 19.863], [4.117, 4.467, 15.154], [8.199, 2.286, 17.768], [4.728, 7.613, 19.474], [2.628, 10.082, 13.586], [1.886, 0.621, 17.856], [2.994, 5.71, 23.405], [7.844, 6.302, 18.507], [10.685, 2.208, 23.354], [1.087, 9.314, 19.764], [8.246, 5.704, 23.406], [2.987, 9.209, 23.409], [10.639, 7.461, 21.398], [9.39, 7.457, 22.984], [2.732, 7.559, 18.539], [6.803, 9.205, 21.884], [0.722, 6.204, 17.458], [9.391, 0.454, 22.986], [4.073, 5.568, 19.358], [7.916, 3.952, 21.595], [8.452, 6.084, 16.524], [6.361, 9.098, 19.795], [4.137, 0.456, 22.984], [5.39, 0.455, 21.4], [7.919, 0.453, 21.598], [5.504, 0.323, 19.18], [5.39, 7.454, 21.397], [4.138, 7.458, 22.981], [4.14, 3.957, 22.986], [3.167, 2.158, 17.388], [1.225, 2.262, 19.846], [4.286, 2.187, 19.072], [1.554, 5.71, 21.878], [9.168, 9.754, 17.11], [7.437, 3.007, 15.844], [6.804, 5.704, 21.883], [7.918, 7.456, 21.596], [5.39, 3.956, 21.401], [10.641, 0.456, 21.398], [5.38, 8.677, 15.754], [10.686, 5.709, 23.351], [2.662, 5.539, 17.899], [6.822, 2.075, 19.391], [10.268, 5.598, 14.587], [2.668, 7.46, 21.59], [2.669, 0.46, 21.593], [3.932, 9.522, 19.257], [6.803, 2.202, 21.884], [4.267, 1.006, 13.622], [1.551, 9.21, 21.879], [1.866, 3.667, 17.78], [10.264, 6.977, 15.939], [10.682, 9.21, 23.354], [1.554, 2.208, 21.881], [2.992, 2.209, 23.41], [9.587, 3.389, 18.301], [9.373, 0.609, 18.565], [7.015, 4.336, 17.908], [1.414, 5.566, 19.734], [5.428, 9.205, 23.352], [9.391, 3.954, 22.982], [5.434, 2.205, 23.358], [5.436, 5.709, 23.357], [8.239, 9.206, 23.417], [2.668, 3.958, 21.595], [9.402, 5.868, 19.524], [5.386, 4.001, 19.14], [10.64, 3.954, 21.396], [0.245, 7.345, 19.152], [8.463, 10.307, 13.315], [4.919, 8.252, 12.386], [2.295, 4.812, 14.653], [0.504, 0.647, 19.424], [2.087, 8.017, 13.566], [3.749, 2.371, 15.3], [8.848, 8.067, 18.298], [5.922, 5.862, 15.436], [6.963, 10.24, 17.377], [3.783, 8.328, 10.936], [5.825, 7.207, 17.764], [3.727, 6.43, 16.294], [9.3, 8.682, 15.116], [8.825, 1.148, 12.07], [0.435, 9.345, 12.976], [6.04, 0.659, 14.964], [8.908, 7.713, 12.604], [7.771, 1.548, 14.649], [7.305, 4.777, 16.026], [2.273, 9.35, 18.232], [0.456, 3.928, 19.369]]}, "run_times": ["melt and quench of 2 cells with the learned potential PET-MAD, 64 runs (165 atoms): 2,139 to 5,651 s each on 4 vCPUs (AMD EPYC, Intel Xeon).", "r²SCAN relaxation, 128 runs (165 atoms): 107 to 778 s each on 16 vCPUs (AMD EPYC, Intel Xeon).", "HSE06 single point, 4 runs (165 atoms): 545 to 797 s each on 16 vCPUs (AMD EPYC)."]}